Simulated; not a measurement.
{"formula": "Mg2ZnTe3", "space_group": "Cc", "property": "point defect", "of": {"defect": "Mg on Zn's site"}, "method": {"name": "HSE06 supercell at one k-point, with the atoms held where r²SCAN+rVV10 left them after a search in PBEsol, and corrected for its size", "program": "VASP 6.6.1, with our DFT code for the band gap and the permittivities, and pydefect 0.10.1 for the correction", "known_error": "This sort of defect wasn't checked systematically, but donors' levels deeper than 0.1 eV were 0.3 eV from measured ones on average, and anion vacancies' 0.5 eV."}, "notes": ["Charges from +2 to −2 were calculated, in a supercell of 48 atoms whose images lie 11.8 Å apart. There, at one mean-value k-point, away from Γ, VASP relaxed 15 defect structures with PBEsol, and then, with r²SCAN+rVV10, the best at each charge that the defect held. A relaxation stops, often at its first step in the second functional, once it is predicted to gain under 4 meV more in the first or 8 meV in the second, and that gain is counted. One that runs out of steps may have up to 50 meV left. The size correction (after Kumagai and Oba) uses a static permittivity of 8.2.", "An electron that might trap itself beside it wasn't sought. Only the nearest neighbours are listed, so longer bonds may be left out.", "The remaining notes are on the crystal's structure and ground state.", "The gap in r²SCAN+rVV10 is typically 20 to 30% too narrow, by our tests.", "With spin–orbit coupling a gap in r²SCAN+rVV10 is usually too narrow, so it needn't be nearer the real one than the gap without."], "caution": "Some of these results are doubtful; see the notes after them.", "values": {"host_band_gap_eV": 2.93, "stable_charges": [0], "transition_levels": []}, "structure": {"cell": {"a": 7.737, "b": 13.444, "c": 7.714, "beta": 109.17}, "sites": [["Mg", "4a", 0, 0.0841, 0], ["Mg", "4a", 0.0006, 0.253, 0.5006], ["Zn", "4a", 0.0012, 0.4199, 0.0014], ["Te", "4a", 0.3633, 0.4159, 0.1189], ["Te", "4a", 0.3799, 0.2421, 0.6199], ["Te", "4a", 0.3824, 0.077, 0.1364]], "relaxed_in": "r²SCAN+rVV10", "starting_structure": "a calculated one from the Alexandria database"}, "ground_state": {"method": "r²SCAN+rVV10", "program": "our DFT code", "energy_above_hull_meV_per_atom": 14, "magnetic_order": "none"}, "notes_on_the_results": {"notes": ["VASP then ran HSE06 on one of the defect's structures and on the perfect cell, with the atoms held. Those are the states that were stable in r²SCAN or might become so, and the hybrid hasn't tested any other charge. The valence-band top is the perfect cell's highest level, moved by r²SCAN's step from its k-point to the true top, and the gap of 2.9 eV is HSE06's by our DFT code. These values leave out spin–orbit coupling, which narrows the ground state's gap by 0.25 eV.", "The defect is neutral at every Fermi level, with no level found in the gap. No positive state was found to be stable in the gap. No negative state was found to be stable in the gap.", "Counting from the valence-band top, the study from r²SCAN+rVV10's energies, in the same gap, has no level in the gap.", "At a charge of 0, it has 4 Te at 2.78 Å, where Zn had 4 Te at 2.65 Å.", "HSE06 often makes so wide a gap too narrow, by a few tenths of an eV or, in the widest, by over 2 eV, so levels may lie further from one edge or both than is given, and one just inside the true gap may be missed."]}, "run_times": {"this_property": ["Our DFT code, r²SCAN single point, 2 runs (12 atoms): 28 s (3×3×3 k-mesh) and 40 s (5×5×5 k-mesh) on 4 vCPUs.", "Our DFT code, r²SCAN single point with band energies, 3 runs (12 atoms): from 17 s (4×4×4 k-mesh, bands at 4 k-points) to 2.6 min (3×3×3 k-mesh, bands at 80 k-points) on 4 vCPUs, summing to 3.2 min.", "Our DFT code, HSE06 single point with band energies (12 atoms, 3×3×3 k-mesh, bands at 3 k-points): 75 s on 16 vCPUs (AMD EPYC).", "Our DFT code, r²SCAN DFPT Γ-point phonons, permittivity and Born charges with their ground state (12 atoms, 36 k-points, further k-points of its own for the field's response): 8.8 min on 4 vCPUs (Intel Xeon Platinum 8259CL).", "pydefect, finite-size charge corrections, 14 runs: 2 to 3 s each on 4 vCPUs (AMD EPYC), summing to 39 s.", "Its runs, timed or not, include those on the perfect crystal, and the semilocal search for the defect's structures."]}}